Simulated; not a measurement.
{"formula": "Co2B", "space_group": "I4/mcm", "property": "relaxed structure and ground state", "method": {"name": "r²SCAN", "program": "ABINIT 10.8.3", "in_general": "The crystal is relaxed with density functional theory in ABINIT, a plane-wave PAW code, using r²SCAN, a meta-GGA functional, with spin. DFT starts from a learned potential's guess (PET-MAD or PET-OMat) where that lies near the starting structure, and from the starting structure too where the guess goes far. A few collinear magnetic orders are tried wherever a moment survives, and the relaxation keeps the starting symmetry unless such an order lowers it. All this is at 0 K, for perfectly ordered crystals, without zero-point energy, spin–orbit coupling, a Hubbard U or long-range dispersion forces. ABINIT's PAW files are the JTH set, which was made with PBE.", "caveats": ["In our tests r²SCAN made most magnetic metals' net moments too large, a few by over half. A weak moment can be several times too large, and even a large one may not be real.", "r²SCAN puts the magnetic metals Cr, Fe and Co too low in energy beside many of their compounds, so one that has been made can seem unstable, most of all where that element is among its competing phases. In our tests, the formation energies of CoSb, Co₂P, Zr₂Co, HfCo₂, FeGe, FeSi and Cr₃Si lay about 0.1 to 0.2 eV per atom above measured ones, but those of Pt's alloys with Cr or Fe (CrPt₃, FePt, FePt₃ and Fe₃Pt) lay about as far below."]}, "notes": ["r²SCAN puts the magnetic metals Cr, Fe and Co too low in energy beside many of their compounds, so one that has been made can seem unstable, most of all where that element is among its competing phases. In our tests, the formation energies of CoSb, Co₂P, Zr₂Co, HfCo₂, FeGe, FeSi and Cr₃Si lay about 0.1 to 0.2 eV per atom above measured ones, but those of Pt's alloys with Cr or Fe (CrPt₃, FePt, FePt₃ and Fe₃Pt) lay about as far below.", "In our tests r²SCAN made most magnetic metals' net moments too large, a few by over half. A weak moment can be several times too large, and even a large one may not be real."], "values": {"volume_Å3_per_atom": 8.63, "density_g_per_cm3": 8.25, "formation_energy_eV_per_atom": -0.177, "band_gap_eV": 0.0, "magnetic_order": "ferromagnetic", "net_spin_moment_μB_per_formula_unit": 2.68, "largest_atomic_spin_moment_μB": 1.43}, "structure": {"cell": {"a": 4.927, "c": 4.268}, "sites": [["Co", "8h", 0.1691, 0.6691, 0], ["B", "4a", 0, 0, 0.25]], "relaxed_in": "r²SCAN", "starting_structure": "a measured one from the Crystallography Open Database", "before_relaxation": {"space_group": "I4/mcm", "cell": {"a": 5.016, "c": 4.22}, "sites": [["Co", "8h", 0.1663, 0.6663, 0], ["B", "4a", 0, 0, 0.25]]}}, "measured": ["Measured at an unlisted temperature: a = 5.016 Å and c = 4.220 Å (Anisotropy in single-crystal refractory compounds, Proceedings of an international symposium 1, 3, 1968; COD 1511063). The relaxed volume is 2.4% smaller. In the measured cell, the relaxed fractional coordinates put every atom within 0.02 Å of its measured place."], "notes_on_the_results": {"notes": ["Relaxed Co₂B: space group I4/mcm, 6 atoms in the primitive cell, 8.63 Å³ per atom, 8.25 g/cm³", "Neighbours: Co has 4 B at 2.12 Å and 11 Co at 2.36 to 2.71 Å. B has 8 Co at 2.12 Å and 2 B at 2.13 Å.", "Formation energy: −0.177 eV per atom, from ferromagnetic fcc Co (space group Fm-3m, lower in r²SCAN than its usual form) and α-rhombohedral B (space group R-3m).", "Magnetism: ferromagnetic, with a net moment of 2.68 μB per formula unit (μ₀M = 1.207 T). The moments within atomic spheres, whose radii are about 0.4 of each atom's shortest bond and so grow with it, are Co 1.43, B −0.07 μB.", "This is the lowest state found from ten collinear starts (one more did not converge). On the structure relaxed from parallel spins, rougher runs with fewer k-points give the states these energies in meV per Co, by the share of Co–Co pairs that are opposed: parallel, 0; half at 2.41 Å, half at 2.59 Å and none at 2.71 Å, +66; half at 2.41 Å, half at 2.59 Å and half at 2.71 Å, +117; parallel on Co with the smaller Co opposed (0.3 to 1.5 μB on Co), +128. With each relaxed and with the full k-points, the best other state lies 44 meV per Co higher. The list leaves out further states, from +136 up.", "Band gap (r²SCAN): none, so it is a metal. The density of states at the Fermi level, averaged over about 0.1 eV, is 0.40 per eV per atom. Its spin polarisation is 46%, in favour of the minority spin."]}, "run_times": {"this_calculation": ["ABINIT, r²SCAN single point, 13 runs: from 63 s (6 atoms, 8×8×8 k-mesh, light settings) to 2.7 h (12 atoms, 256 k-points, spin-polarised, light settings) on 16 vCPUs, summing to 10 h.", "The learned potential PET-OMat, finite-difference Hessian to precondition DFT's relaxation, 4 runs: from 10 s (6 atoms) to 13 s (12 atoms) on 4 vCPUs (AMD EPYC), summing to 44 s.", "ABINIT, r²SCAN relaxation, 4 runs (spin-polarised): from 4.8 min (6 atoms, 360 k-points, 2 steps) to 6.9 h (12 atoms, 432 k-points, 9 steps) on 16 vCPUs, summing to 9.6 h.", "ABINIT, r²SCAN single point, with its SCF unconverged, 2 runs (12 atoms, 256 k-points, spin-polarised, light settings): 3.5 to 3.6 h each on 16 vCPUs (AMD EPYC).", "ABINIT, check of an input that wasn't run, unfinished: 2 s on 16 vCPUs (AMD EPYC).", "ABINIT, r²SCAN single point with band energies (6 atoms, 864 k-points, bands at 216 k-points, spin-polarised): 4.3 min on 16 vCPUs (AMD EPYC).", "Together these used 433 vCPU-hours."]}}